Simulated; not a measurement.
{"formula": "C15H15NO6S", "space_group": "P-1", "property": "refractive index and optical absorption", "method": {"name": "r²SCAN+rVV10 by independent particles, moved to HSE06's gap, without excitons, local fields, phonons or spin–orbit coupling", "program": "dft", "known_error": "In our tests on three crystals of molecules or rare-gas atoms the refractive index was 6 to 9% too high, partly because their relaxed cells are denser than the measured ones."}, "notes": ["Local fields, which are strong in a molecule or a molecular ion, would lower the index most along its bonds, and can halve the birefringence, though they hardly changed a carbonate's.", "The onsets rest on HSE06's gap, which is too narrow in such crystals, and leave out excitons, which lower a real edge and so take back much of that error, or reverse it. In our two tests, that gap lay 0.3 and 0.4 eV above the measured edge of absorption.", "The remaining notes are on the crystal's structure and ground state.", "In a crystal of molecules, the gap in r²SCAN+rVV10 was typically 35 to 45% narrower than by G₀W₀ in our tests."], "structure": {"cell": {"a": 7.616, "b": 9.731, "c": 11.293, "alpha": 67.11, "beta": 74.31, "gamma": 74.65}, "sites": [["C", "2i", 0.0112, 0.0313, 0.1588], ["C", "2i", 0.0196, 0.7946, 0.5993], ["C", "2i", 0.0453, 0.1631, 0.2838], ["C", "2i", 0.1261, 0.6786, 0.3688], ["C", "2i", 0.1745, 0.822, 0.5078], ["C", "2i", 0.238, 0.4843, 0.9323], ["C", "2i", 0.2339, 0.7632, 0.3986], ["C", "2i", 0.2626, 0.5924, 0.9752], ["C", "2i", 0.33, 0.4826, 0.8084], ["C", "2i", 0.3787, 0.6968, 0.8971], ["C", "2i", 0.4019, 0.8142, 0.9434], ["C", "2i", 0.4009, 0.8013, 0.3374], ["C", "2i", 0.4486, 0.5843, 0.7281], ["C", "2i", 0.4545, 0.8861, 0.4017], ["C", "2i", 0.4724, 0.6899, 0.7736], ["H", "2i", -0.0062, 0.1324, 0.0728], ["H", "2i", -0.0172, 0.7372, 0.3664], ["H", "2i", 0.0664, 0.2711, 0.4108], ["H", "2i", 0.0735, 0.0483, 0.8301], ["H", "2i", 0.1241, 0.5663, 0.4439], ["H", "2i", 0.1577, 0.9799, 0.1508], ["H", "2i", 0.1504, 0.402, 0.9941], ["H", "2i", 0.1892, 0.5956, 0.0711], ["H", "2i", 0.188, 0.6641, 0.2744], ["H", "2i", 0.3083, 0.9486, 0.5657], ["H", "2i", 0.3108, 0.81, 0.0371], ["H", "2i", 0.372, 0.9276, 0.872], ["H", "2i", 0.4362, 0.2302, 0.2869], ["H", "2i", 0.455, 0.2021, 0.046], ["H", "2i", 0.518, 0.5815, 0.6313], ["O", "2i", 0.0518, 0.9288, 0.7243], ["O", "2i", 0.1504, 0.2734, 0.841], ["O", "2i", 0.1775, 0.2069, 0.2006], ["O", "2i", 0.2969, 0.4138, 0.6141], ["O", "2i", 0.4004, 0.0666, 0.6271], ["O", "2i", 0.4896, 0.2247, 0.7718], ["N", "2i", 0.3077, 0.8987, 0.5014], ["S", "2i", 0.2956, 0.3504, 0.7522]], "relaxed_in": "r²SCAN+rVV10", "starting_structure": "a measured one from the Crystallography Open Database"}, "values": {"refractive_index_at_long_wavelengths": 1.78, "electronic_permittivity": 3.17, "refractive_index_at_589_nm": 1.86, "refractive_index_at_589_nm_by_polarisation": {"at 57° from a": 1.53, "at 27° from b": 1.83, "at 45° from a": 2.16}, "birefringence_at_long_wavelengths": 0.492, "birefringence_at_589_nm": 0.625, "abbe_number": 11, "onset_of_direct_absorption_at_1_per_μm_eV": 3.46, "onset_above_band_gap_eV": 0.05, "onset_of_direct_absorption_at_10_per_μm_eV": 3.52, "direct_absorption_at_589_nm_per_μm": 0, "efficiency_of_an_ideal_solar_cell_0.5_μm_thick_by_direct_absorption_percent": 1.4}, "ground_state": {"method": "r²SCAN+rVV10", "program": "dft", "energy_above_hull_meV_per_atom": 240, "magnetic_order": "none"}, "notes_on_the_results": {"notes": ["Every transition is moved up by 0.77 eV, which makes the least direct gap 3.46 eV, as in HSE06. The band gap in HSE06 is 3.41 eV, and without phonons nothing is absorbed between the two.", "The transition across r²SCAN+rVV10's least direct gap, at Γ, is forbidden or nearly so: its Kane energy 2|p|²/m is under 0.01 eV. The first transition at that point whose mean Kane energy is 1 eV or more lies 0.17 eV higher. But absorption is strong just above that gap, so the transition across the least direct gap doesn't describe the edge.", "Some polarisation reaches 1 per μm at 3.46 eV, and at 3.83 eV all of them do, a spread of 0.37 eV. The first polarisation lies at 51° from a and the last at 40° from c, 87° apart.", "Up to 10 eV, the mean ε₂, smoothed by 0.1 eV, has peaks of 4.3 at 3.8 eV, 2.6 at 5.3 eV, 0.99 at 7.1 eV and 1.2 at 7.9 eV."]}, "run_times": {"this_property": ["HSE06 single point with band energies (76 atoms, 12 k-points, bands at 6 k-points): 56 s on 32 vCPUs (Intel Xeon).", "r²SCAN+rVV10 single point with independent-particle optics (76 atoms, 24 k-points, 301 bands, k·p interpolation between the k-points): 2.0 min on 16 vCPUs (Intel Xeon).", "r²SCAN+rVV10 single point with independent-particle optics (76 atoms, 24 k-points, 1 k-point for the optics, 105 empty bands): 58 s on 16 vCPUs (Intel Xeon).", "Together these used 77 vCPU-minutes."]}}